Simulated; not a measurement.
{"formula": "C13H15NO4S", "space_group": "P2_1", "property": "effective masses", "method": {"name": "r²SCAN+rVV10 without spin–orbit coupling or phonons, as the bare bands' conductivity masses, averaged over each edge's carriers at 300 K", "program": "The DFT code and BoltzTraP2 26.3.1"}, "notes": ["A carrier's mass is the harmonic mean over directions.", "The distance to the next band is the least at one k-point, among the states within 0.1 eV of the edge.", "Values are capped at 50 mₑ. A heavier mass is only rough, and the interpolation's noise can make it far too light.", "Coordinates of k are in the reciprocal axes of the conventional cell.", "The remaining notes are on the crystal's structure and ground state.", "In a crystal of molecules, the gap in r²SCAN+rVV10 was typically 35 to 45% narrower than by G₀W₀ in our tests."], "structure": {"cell": {"a": 10.844, "b": 5.072, "c": 11.662, "beta": 99.99}, "sites": [["C", "2a", 0.0359, 0, 0.2805], ["C", "2a", 0.0526, 0.881, 0.3902], ["C", "2a", 0.0752, 0.4397, 0.8119], ["C", "2a", 0.1198, 0.1903, 0.2563], ["C", "2a", 0.1318, 0.1618, 0.8091], ["C", "2a", 0.1533, 0.9557, 0.474], ["C", "2a", 0.1581, 0.0357, 0.9294], ["C", "2a", 0.2206, 0.2659, 0.3416], ["C", "2a", 0.2375, 0.1487, 0.4515], ["C", "2a", 0.2701, 0.4679, 0.7569], ["C", "2a", 0.318, 0.9064, 0.0873], ["C", "2a", 0.3966, 0.5447, 0.3952], ["C", "2a", 0.4014, 0.6802, 0.0666], ["H", "2a", 0.0118, 0.2325, 0.589], ["H", "2a", 0.0555, 0.4919, 0.8973], ["H", "2a", 0.0666, 0.0305, 0.7549], ["H", "2a", 0.1076, 0.2829, 0.1712], ["H", "2a", 0.1678, 0.8611, 0.5588], ["H", "2a", 0.2351, 0.8418, 0.1205], ["H", "2a", 0.3032, 0.0659, 0.7462], ["H", "2a", 0.3146, 0.2053, 0.5191], ["H", "2a", 0.3494, 0.5335, 0.009], ["H", "2a", 0.368, 0.0541, 0.1454], ["H", "2a", 0.3607, 0.6257, 0.4697], ["H", "2a", 0.4377, 0.5839, 0.1493], ["H", "2a", 0.4436, 0.6985, 0.3538], ["H", "2a", 0.4629, 0.3857, 0.4248], ["H", "2a", 0.4806, 0.7481, 0.0283], ["O", "2a", 0.0743, 0.9427, 0.9728], ["O", "2a", 0.1801, 0.6111, 0.7922], ["O", "2a", 0.2782, 0.0436, 0.9767], ["O", "2a", 0.2968, 0.4524, 0.3088], ["N", "2a", 0.2421, 0.2121, 0.7583], ["S", "2a", 0.3936, 0.6141, 0.718]], "relaxed_in": "r²SCAN+rVV10", "starting_structure": "a measured one from the Crystallography Open Database"}, "values": {"electron_mass_mₑ": 4.6, "electron_masses_by_direction_mₑ": {"along b": 2.1, "at 12° from [101]": 6.7, "at 16° from [10−1]": 42}, "electron_density_of_states_mass_mₑ": 4.5, "effective_density_of_conduction_states_at_300_K_per_cm3": 2.4e+20, "conduction_bottom_at": "Γ", "distance_to_the_next_conduction_band_eV": 0.07, "hole_mass_mₑ": 14, "hole_masses_by_direction_mₑ": {"along b": 7.0, "along a": 15, "normal to the ab plane": "over 50"}, "hole_density_of_states_mass_mₑ": 14, "effective_density_of_valence_states_at_300_K_per_cm3": 1.3e+21, "valence_top_at": "near k = (0.47, 0.41, −0.01)", "distance_to_the_next_valence_band_eV": 0.0}, "ground_state": {"method": "r²SCAN+rVV10", "program": "dft", "energy_above_hull_meV_per_atom": 208, "magnetic_order": "none"}, "notes_on_the_results": {"notes": ["Holes, whose edge lies at a point near k = (0.47, 0.41, −0.01): 6.99 mₑ along b, 15.4 along a and 490 normal to the ab plane, with a harmonic mean of 14.3. Their density-of-states mass, with all bands and valleys, is 13.7 mₑ. At the edge's own wavevector, the next band lies 0.04 eV lower. Among the states within 0.1 eV of the edge, that vertical distance falls to zero."], "on_the_method": {"known_error": "We have no test on crystals of molecules or on bands as narrow as its electrons' and holes', whose masses depend strongly on the functional, and whose real carriers often hop as small polarons."}}, "run_times": {"this_property": ["r²SCAN+rVV10 single point with band energies, 6 runs (68 atoms, 16 k-points): from 13 s (bands at 1 k-point) to 2.7 min (bands at 320 k-points) on 16 vCPUs (Intel Xeon), summing to 7.3 min.", "BoltzTraP2, band interpolation and Boltzmann transport (68 atoms, 8 bands, 182 irreducible k-points): 3 s on 4 vCPUs (AMD EPYC).", "Together these used 1.9 vCPU-hours."]}}